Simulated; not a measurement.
{"formula": "ErWO4Br", "space_group": "P-1", "property": "Bader charges", "method": {"name": "r²SCAN, with Bader's analysis of the density", "program": "our DFT code", "known_error": "In our tests on ten compounds of lanthanides with 4f in the core, our DFT code's charge on the lanthanide was 0.03 to 0.08 e higher than VASP's, and no other element's differed by more."}, "notes": ["Sites are numbered by element in the order of the structure's list, and are given only where an element's atoms differ by 0.05 e or more.", "A Bader charge is not an oxidation state: in a salt it's usually smaller, and in an alloy it also counts how the atoms share the space.", "Our own script averages the atoms' charges, and gives any maximum of the density on a bond between two like atoms of a non-metal or metalloid to those atoms.", "The values leave out spin–orbit coupling.", "The remaining notes are on the crystal's structure and ground state.", "Er is calculated as trivalent, with its 4f electrons held in the core, so their moment and levels are left out. Its PAW file is pslibrary's, regenerated with an added f projector that was set by agreement with VASP.", "The gap in r²SCAN is usually too narrow, but the 4f levels that are left out, above all Pr's and Tb's, can really lie inside a wide gap, and make the real one narrower still.", "The ground state's values with spin–orbit coupling are our DFT code's without it, plus the changes that VASP finds in r²SCAN, since our DFT code can't add it with our PAW files that hold 4f electrons in the core."], "values": {"mean_charges_e": {"Er": 2.26, "W": 3.01, "O": -1.14, "Br": -0.71}, "charges_of_unlike_sites_e": {"Er1": 2.3, "Er2": 2.22, "O1": -1.23, "O2": -1.1, "O3": -1.13, "O4": -1.21, "O5": -1.14, "O6": -1.11, "O7": -1.1, "O8": -1.11}, "mean_basin_volumes_Å3": {"Er": 13.2, "W": 11.0, "O": 15.8, "Br": 35.0}}, "structure": {"cell": {"a": 6.923, "b": 7.189, "c": 10.793, "alpha": 102.31, "beta": 108.38, "gamma": 95.24}, "sites": [["Er", "2i", 0.1238, 0.3349, 0.235], ["Er", "2i", 0.1688, 0.0991, 0.7316], ["W", "2i", 0.2239, 0.8169, 0.133], ["W", "2i", 0.2675, 0.584, 0.6254], ["O", "2i", 0.0906, 0.0091, 0.1858], ["O", "2i", 0.1504, 0.7372, 0.9561], ["O", "2i", 0.1515, 0.6262, 0.1983], ["O", "2i", 0.1575, 0.7782, 0.704], ["O", "2i", 0.1604, 0.5006, 0.4462], ["O", "2i", 0.2295, 0.3906, 0.697], ["O", "2i", 0.4648, 0.3476, 0.3332], ["O", "2i", 0.4937, 0.8922, 0.2034], ["Br", "2i", 0.2354, 0.9866, 0.4786], ["Br", "2i", 0.313, 0.2771, 0.0165]], "relaxed_in": "r²SCAN", "starting_structure": "a calculated one from the Materials Project"}, "ground_state": {"method": "r²SCAN", "program": "our DFT code", "energy_above_hull_meV_per_atom": 0, "magnetic_order_without_4f_moments": "none"}, "run_times": {"this_property": ["Our DFT code, r²SCAN single point with Bader charges (28 atoms, 84 k-points): 36 s on 16 vCPUs (AMD EPYC)."]}}